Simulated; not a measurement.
{"material": "Ca₀.₅Pb₀.₅SnO₃/Ba₀.₅Ca₀.₅Hf₀.₅Ti₀.₅O₃ on Ba₀.₅Ca₀.₅Hf₀.₅Ti₀.₅O₃(001)", "family": "junctions of perovskite oxides", "design": {"substrate": "Ba0.5Ca0.5Hf0.5Ti0.5O3", "face": "001", "first": "Ca0.5Pb0.5SnO3", "second": "Ba0.5Ca0.5Hf0.5Ti0.5O3"}, "junction": "Ca₀.₅Pb₀.₅SnO₃/Ba₀.₅Ca₀.₅Hf₀.₅Ti₀.₅O₃ on Ba₀.₅Ca₀.₅Hf₀.₅Ti₀.₅O₃(001)", "structure": "perovskite", "substrate": "Ba₀.₅Ca₀.₅Hf₀.₅Ti₀.₅O₃", "face": "(001)", "method": {"program": "dft", "version": "0.2.0 for most permittivities and relaxations of superlattices", "settings": "PAW at 520 eV. Each layer is relaxed in r²SCAN as a strained bulk crystal. Its band edges are those of a dielectric-dependent hybrid, which is PBE0 with its share of exact exchange set once to the inverse of the layer's electronic permittivity in r²SCAN. r²SCAN adds the shifts from a finer k-mesh and from spin–orbit coupling. The potentials at the atoms of an r²SCAN superlattice line up the two layers, whose middles are held while the interfaces relax, and the barriers are the mean of its two interfaces'."}, "check_against_measurements": {"summary": "The barrier for holes was compared with five measured junctions (Schafranek et al., 2011; Treske et al., 2015; Baniecki et al., 2017; Kim et al., 2019; Hoffmann et al., 2026), which are too few for a verdict. Two of the five are photoemission values that their authors think 0.3 and 0.4 eV too small, and two more junctions were left out since laboratories disagree. Its mean error was 0.58 eV in a value, more than the measured values' mean size of 0.34 eV, and 0.43 eV in a change between two junctions, which beats predicting no change (0.73 eV) only through one of the five. Two barriers calculated as 1.1 eV were measured as 0.16 and 0.30 eV, and one calculated as −0.54 eV as 0.15 eV. HSE06, which hadn't been chosen beforehand, did better on the same five, with 0.37 eV in a value and 0.16 eV in a change. The barrier for electrons did worse than predicting no change, with a mean error of 1.2 eV on six junctions, whose values were derived from valence offsets and gaps, or from tunnelling fits that their authors call underestimates (Kim et al., 2017 and 2019; Cho et al., 2021). Alloys and the gaps are unchecked.", "properties": {"barrier for holes": {"bar": "missed, with too few cases, an error in a change of 0.43 eV, against a bar of 0.35 and 0.73 for predicting no change, and an error in a value of 0.58 eV, against a bar of 0.17", "least_change_taken_as_resolved": "0.75 eV"}}, "failed": {"barrier for electrons": "an error in a change of 0.83 eV, against a bar of 0.13 and 0.27 for predicting no change"}}, "warnings": "An alloy is one small ordered cell, the interfaces are undoped, and the atoms don't vibrate. Whether a layer could be grown, or would relax its strain, separate or take another structure, is untested. Each bulk layer keeps a centre of inversion, so a ferroelectric is calculated unpolarised. The superlattice's free planes can polarise. In five junctions with a titanate, barring their moves in the plane changed the r²SCAN line-up by up to 0.05 eV. Relaxed in the DFT code's r²SCAN, eleven alloys' lattice constants lay from 0.1% below to 0.8% above the interpolated ones, so an alloy's strains can be out by that much. Two B cations in equal amounts are in rock-salt order, whose gap may be far from a random alloy's. The layers share an AO plane at one interface and a BO₂ plane at the other, and the barriers are the mean of the two. Those planes leave no charge even where the cations' valences differ, so any electron gas is left out.", "definitions": "The barrier for electrons is the second layer's conduction edge less the first's, and that for holes is the first's valence edge less the second's. Of the four methods, the last is the result, and the only one that the check against measurements speaks of. The substrate only sets the lattice in the plane. Strain is positive under tension, against a lattice that in an alloy is interpolated linearly between calculated ones.", "barriers_from_the_first_layer_into_the_second_eV": {"r²SCAN": {"electrons": -0.035, "holes": 0.862}, "HSE06": {"electrons": 0.23, "holes": 1.051}, "dielectric-dependent hybrid": {"electrons": 0.195, "holes": 0.977}, "that hybrid with spin–orbit coupling": {"electrons": 0.193, "holes": 0.987}}, "calculated_alignment": "straddling (type I)", "layers": [{"material": "Ca₀.₅Pb₀.₅SnO₃", "is_an_ordered_model_of_an_alloy": true, "strains_along_the_cell_vectors_in_the_plane_percent": [-0.48, -0.48], "principal_strains_in_the_plane_percent": [-0.48, -0.48], "strain_along_the_growth_percent": 0.47, "mean_bonds_A": {"Sn–O": 2.063}, "mean_B_O_B_angles_degrees": {"in the plane": 152.5, "across the plane": 152.6}, "electronic_permittivity_r2scan": 4.7, "share_of_exact_exchange": 0.213, "orbitals_of_the_edges_r2scan": {"valence": {"O 2s": 0.007, "O 2p": 0.683, "Sn 5p": 0.011, "Pb 6s": 0.295}, "conduction": {"O 2s": 0.143, "O 2p": 0.275, "Sn 5s": 0.501, "Ca 4s": 0.023, "Pb 6s": 0.051}}, "gap_eV": {"r²SCAN": 2.32, "HSE06": 2.978, "dielectric-dependent hybrid": 3.398, "that hybrid with spin–orbit coupling": 3.377}, "structure_before_relaxing_A": {"symbols": ["O", "O", "O", "O", "O", "O", "O", "O", "O", "O", "O", "O", "Sn", "Sn", "Sn", "Sn", "Ca", "Pb", "Ca", "Pb"], "cell": [[5.649, 0.0, 0.0], [0.0, 5.649, 0.0], [0.0, 0.0, 8.049998]], "positions": [[1.271025, 1.553475, -0.201252], [4.095525, 1.271025, 0.201252], [1.553475, 4.377975, -0.201252], [4.377975, 4.095525, 0.201252], [0.282447, 0.0, 2.012499], [2.542053, 2.8245, 2.012499], [1.271025, 1.553475, 4.226251], [4.095525, 1.271025, 3.823747], [1.553475, 4.377975, 4.226251], [4.377975, 4.095525, 3.823747], [-0.282447, 0.0, 6.037498], [3.106947, 2.8245, 6.037498], [0.0, 0.0, 0.0], [2.8245, 2.8245, 0.0], [0.0, 0.0, 4.024999], [2.8245, 2.8245, 4.024999], [2.8245, 0.0, 2.012499], [0.0, 2.8245, 2.012499], [2.8245, 0.0, 6.037498], [0.0, 2.8245, 6.037498]]}, "structure_after_relaxing_A": {"symbols": ["O", "O", "O", "O", "O", "O", "O", "O", "O", "O", "O", "O", "Sn", "Sn", "Sn", "Sn", "Ca", "Pb", "Ca", "Pb"], "cell": [[5.649, 0.0, 0.0], [0.0, 5.649, 0.0], [0.0, 0.0, 8.064405]], "positions": [[1.216237, 1.601843, 7.719309], [3.964378, 1.149324, 0.380142], [1.684622, 4.499676, 7.684262], [4.432763, 4.047157, 0.345095], [0.526262, 0.006738, 2.016101], [2.419745, 3.037307, 2.016101], [1.216237, 1.601843, 4.377297], [3.964378, 1.149324, 3.65206], [1.684622, 4.499676, 4.412345], [4.432763, 4.047157, 3.687107], [5.122738, -0.006738, 6.048303], [3.229255, 2.611693, 6.048303], [-0.0, -0.0, -0.0], [2.8245, 2.8245, -0.0], [-0.0, -0.0, 4.032202], [2.8245, 2.8245, 4.032202], [2.877764, -0.223776, 2.016101], [-0.049399, 2.694328, 2.016101], [2.771236, 0.223776, 6.048303], [0.049399, 2.954672, 6.048303]]}}, {"material": "Ba₀.₅Ca₀.₅Hf₀.₅Ti₀.₅O₃", "is_an_ordered_model_of_an_alloy": true, "strains_along_the_cell_vectors_in_the_plane_percent": [0.0, 0.0], "principal_strains_in_the_plane_percent": [0.0, 0.0], "strain_along_the_growth_percent": 0.64, "mean_bonds_A": {"Hf–O": 2.077, "Ti–O": 1.974}, "mean_B_O_B_angles_degrees": {"in the plane": 164.3, "across the plane": 161.4}, "electronic_permittivity_r2scan": 4.92, "share_of_exact_exchange": 0.203, "orbitals_of_the_edges_r2scan": {"valence": {"O 2p": 0.995}, "conduction": {"O 2p": 0.04, "Hf 5d": 0.243, "Ti 3d": 0.715}}, "gap_eV": {"r²SCAN": 3.147, "HSE06": 4.26, "dielectric-dependent hybrid": 4.57, "that hybrid with spin–orbit coupling": 4.558}, "structure_before_relaxing_A": {"symbols": ["O", "O", "O", "O", "O", "O", "O", "O", "O", "O", "O", "O", "Hf", "Ti", "Ti", "Hf", "Ba", "Ca", "Ba", "Ca"], "cell": [[5.649, 0.0, 0.0], [0.0, 5.649, 0.0], [0.0, 0.0, 7.99]], "positions": [[1.271025, 1.553475, -0.199722], [4.095525, 1.271025, 0.199722], [1.553475, 4.377975, -0.199722], [4.377975, 4.095525, 0.199722], [0.282489, 0.0, 1.9975], [2.542011, 2.8245, 1.9975], [1.271025, 1.553475, 4.194722], [4.095525, 1.271025, 3.795278], [1.553475, 4.377975, 4.194722], [4.377975, 4.095525, 3.795278], [-0.282489, 0.0, 5.9925], [3.106989, 2.8245, 5.9925], [0.0, 0.0, 0.0], [2.8245, 2.8245, 0.0], [0.0, 0.0, 3.995], [2.8245, 2.8245, 3.995], [2.8245, 0.0, 1.9975], [0.0, 2.8245, 1.9975], [2.8245, 0.0, 5.9925], [0.0, 2.8245, 5.9925]]}, "structure_after_relaxing_A": {"symbols": ["O", "O", "O", "O", "O", "O", "O", "O", "O", "O", "O", "O", "Hf", "Ti", "Ti", "Hf", "Ba", "Ca", "Ba", "Ca"], "cell": [[5.649, 0.0, 0.0], [-0.0, 5.649, 0.0], [0.004883, 0.006201, 8.041428]], "positions": [[1.278077, 1.627916, 7.736673], [4.084826, 1.342104, 0.006493], [1.569057, 4.313098, 8.034936], [4.375806, 4.027285, 0.304756], [0.152633, 0.294378, 2.059818], [2.532171, 2.674991, 1.960999], [1.203696, 1.55596, 4.325534], [4.167505, 1.261856, 4.025361], [1.486378, 4.393345, 4.016068], [4.450187, 4.099242, 3.715895], [5.50125, -0.288177, 5.98161], [3.121712, 2.98021, 6.080429], [-0.0, -0.0, -0.0], [2.8245, 2.8245, -0.0], [0.002442, 0.003101, 4.020714], [2.826942, 2.827601, 4.020714], [2.866128, -0.039174, 2.010132], [0.072476, 2.753944, 2.010529], [2.787755, 0.045375, 6.031296], [-0.067593, 2.901257, 6.030899]]}}], "superlattice": {"thicknesses_A": {"Ba₀.₅Ca₀.₅Hf₀.₅Ti₀.₅O₃": 22.1, "Ca₀.₅Pb₀.₅SnO₃": 26.2}, "atoms_held": [1, 3, 6, 8, 11, 14, 17, 20, 23, 26, 29, 31, 34, 36, 39, 42, 45, 48, 51, 53, 56, 59, 63, 66, 70, 73, 76, 79, 82, 85, 89, 92, 95, 98, 102, 105, 108, 111, 115, 118], "structure_before_relaxing_A": {"symbols": ["O", "O", "O", "O", "O", "O", "O", "O", "O", "O", "O", "O", "O", "O", "O", "O", "O", "O", "O", "O", "O", "O", "O", "O", "O", "O", "O", "O", "O", "O", "O", "O", "O", "Hf", "Hf", "Hf", "Ti", "Ti", "Ti", "Ti", "Ti", "Hf", "Hf", "Hf", "Ba", "Ba", "Ba", "Ca", "Ca", "Ca", "Ba", "Ba", "Ca", "Ca", "Ca", "O", "O", "O", "O", "O", "O", "O", "O", "O", "O", "O", "O", "O", "O", "O", "O", "O", "O", "O", "O", "O", "O", "O", "O", "O", "O", "O", "O", "O", "O", "O", "O", "O", "O", "O", "O", "O", "O", "O", "Sn", "Sn", "Sn", "Sn", "Sn", "Sn", "Sn", "Sn", "Sn", "Sn", "Sn", "Sn", "Sn", "Ca", "Ca", "Ca", "Pb", "Pb", "Pb", "Ca", "Ca", "Ca", "Ca", "Pb", "Pb", "Pb"], "cell": [[5.649, 0.0, 0.0], [-0.0, 5.649, 0.0], [0.013428, 0.017053, 48.323243]], "positions": [[1.286622, 1.638768, 48.018488], [1.278077, 1.627916, 7.736673], [1.28296, 1.634117, 15.778101], [4.089709, 1.348305, 8.047921], [4.094592, 1.354506, 16.089349], [1.577602, 4.32395, 48.316751], [1.569057, 4.313098, 8.034936], [1.57394, 4.319299, 16.076364], [4.380689, 4.033486, 8.346184], [4.385572, 4.039687, 16.387612], [0.152633, 0.294378, 2.059818], [0.157516, 0.300579, 10.101246], [0.162399, 0.30678, 18.142674], [2.532171, 2.674991, 1.960999], [2.537054, 2.681192, 10.002427], [2.541937, 2.687393, 18.043855], [1.203696, 1.55596, 4.325534], [1.208579, 1.562161, 12.366962], [1.213462, 1.568362, 20.40839], [4.167505, 1.261856, 4.025361], [4.172388, 1.268057, 12.066789], [4.177271, 1.274258, 20.108217], [1.486378, 4.393345, 4.016068], [1.491261, 4.399546, 12.057496], [1.496144, 4.405747, 20.098924], [4.450187, 4.099242, 3.715895], [4.45507, 4.105443, 11.757323], [4.459953, 4.111644, 19.798751], [5.50125, 5.360823, 5.98161], [5.506133, 5.367024, 14.023038], [3.121712, 2.98021, 6.080429], [3.126595, 2.986411, 14.121857], [3.131478, 2.992612, 22.163285], [-0.0, -0.0, -0.0], [0.004883, 0.006201, 8.041428], [0.009766, 0.012402, 16.082856], [2.829383, 2.830701, 8.041428], [2.834266, 2.836902, 16.082856], [0.002442, 0.003101, 4.020714], [0.007325, 0.009302, 12.062142], [0.012208, 0.015503, 20.10357], [2.826942, 2.827601, 4.020714], [2.831825, 2.833802, 12.062142], [2.836708, 2.840003, 20.10357], [2.866128, 5.609826, 2.010132], [2.871011, 5.616027, 10.05156], [2.875894, 5.622228, 18.092988], [0.072476, 2.753944, 2.010529], [0.077359, 2.760145, 10.051957], [0.082242, 2.766346, 18.093385], [2.787755, 0.045375, 6.031296], [2.792638, 0.051576, 14.072724], [5.581407, 2.901257, 6.030899], [5.58629, 2.907458, 14.072327], [5.591173, 2.913659, 22.113755], [1.229665, 1.618896, 23.784933], [1.229665, 1.618896, 31.849338], [1.229665, 1.618896, 39.913743], [3.977806, 1.166377, 24.510171], [3.977806, 1.166377, 32.574576], [3.977806, 1.166377, 40.638981], [3.964378, 1.149324, 0.380142], [1.69805, 4.516729, 23.749886], [1.69805, 4.516729, 31.814291], [1.69805, 4.516729, 39.878696], [4.446191, 4.06421, 24.475124], [4.446191, 4.06421, 32.539529], [4.446191, 4.06421, 40.603934], [4.432763, 4.047157, 0.345095], [0.53969, 0.023791, 26.14613], [0.53969, 0.023791, 34.210535], [0.53969, 0.023791, 42.27494], [2.433173, 3.05436, 26.14613], [2.433173, 3.05436, 34.210535], [2.433173, 3.05436, 42.27494], [1.229665, 1.618896, 28.507326], [1.229665, 1.618896, 36.571731], [1.229665, 1.618896, 44.636136], [3.977806, 1.166377, 27.782089], [3.977806, 1.166377, 35.846494], [3.977806, 1.166377, 43.910899], [1.69805, 4.516729, 28.542374], [1.69805, 4.516729, 36.606779], [1.69805, 4.516729, 44.671184], [4.446191, 4.06421, 27.817136], [4.446191, 4.06421, 35.881541], [4.446191, 4.06421, 43.945946], [5.136166, 0.010315, 22.113927], [5.136166, 5.659315, 30.178332], [5.136166, 5.659315, 38.242737], [5.136166, 5.659315, 46.307142], [3.242683, 2.628746, 30.178332], [3.242683, 2.628746, 38.242737], [3.242683, 2.628746, 46.307142], [0.013428, 0.017053, 24.130029], [0.013428, 0.017053, 32.194434], [0.013428, 0.017053, 40.258839], [2.837928, 2.841553, 24.130029], [2.837928, 2.841553, 32.194434], [2.837928, 2.841553, 40.258839], [2.8245, 2.8245, 0.0], [0.013428, 0.017053, 28.162231], [0.013428, 0.017053, 36.226636], [0.013428, 0.017053, 44.291041], [2.837928, 2.841553, 28.162231], [2.837928, 2.841553, 36.226636], [2.837928, 2.841553, 44.291041], [2.891192, 5.442277, 26.14613], [2.891192, 5.442277, 34.210535], [2.891192, 5.442277, 42.27494], [5.613029, 2.711381, 26.14613], [5.613029, 2.711381, 34.210535], [5.613029, 2.711381, 42.27494], [2.784664, 0.240829, 22.113927], [2.784664, 0.240829, 30.178332], [2.784664, 0.240829, 38.242737], [2.784664, 0.240829, 46.307142], [0.062827, 2.971725, 30.178332], [0.062827, 2.971725, 38.242737], [0.062827, 2.971725, 46.307142]]}, "structure_after_relaxing_A": {"symbols": ["O", "O", "O", "O", "O", "O", "O", "O", "O", "O", "O", "O", "O", "O", "O", "O", "O", "O", "O", "O", "O", "O", "O", "O", "O", "O", "O", "O", "O", "O", "O", "O", "O", "Hf", "Hf", "Hf", "Ti", "Ti", "Ti", "Ti", "Ti", "Hf", "Hf", "Hf", "Ba", "Ba", "Ba", "Ca", "Ca", "Ca", "Ba", "Ba", "Ca", "Ca", "Ca", "O", "O", "O", "O", "O", "O", "O", "O", "O", "O", "O", "O", "O", "O", "O", "O", "O", "O", "O", "O", "O", "O", "O", "O", "O", "O", "O", "O", "O", "O", "O", "O", "O", "O", "O", "O", "O", "O", "O", "Sn", "Sn", "Sn", "Sn", "Sn", "Sn", "Sn", "Sn", "Sn", "Sn", "Sn", "Sn", "Sn", "Ca", "Ca", "Ca", "Pb", "Pb", "Pb", "Ca", "Ca", "Ca", "Ca", "Pb", "Pb", "Pb"], "cell": [[5.649, 0.0, 0.0], [0.0, 5.649, 0.0], [0.013428, 0.017053, 48.323243]], "positions": [[1.31438, 1.575935, 48.019232], [1.278077, 1.627916, 7.736673], [1.276319, 1.632451, 15.796301], [4.089709, 1.348305, 8.047921], [4.095539, 1.363139, 16.156656], [1.767455, 4.516432, 47.976932], [1.569057, 4.313098, 8.034936], [1.564628, 4.311866, 16.0475], [4.380689, 4.033486, 8.346184], [4.366507, 4.041864, 16.384345], [0.207067, 0.208963, 2.078161], [0.157516, 0.300579, 10.101246], [0.212037, 0.242676, 18.16114], [2.402145, 2.771757, 2.001995], [2.537054, 2.681192, 10.002427], [2.48461, 2.75046, 18.080175], [1.178307, 1.565065, 4.337651], [1.208579, 1.562161, 12.366962], [1.250038, 1.5465, 20.45646], [4.167051, 1.295829, 3.944319], [4.172388, 1.268057, 12.066789], [4.142528, 1.197494, 20.013764], [1.458886, 4.391801, 4.105274], [1.491261, 4.399546, 12.057496], [1.632269, 4.470628, 20.450314], [4.410532, 4.117454, 3.761272], [4.45507, 4.105443, 11.757323], [4.593894, 4.008155, 19.785978], [5.469438, 5.38607, 5.995103], [5.506133, 5.367024, 14.023038], [3.126783, 2.964995, 6.090516], [3.126595, 2.986411, 14.121857], [3.366272, 2.707194, 22.126176], [0.0132, -0.023063, -0.036724], [0.004883, 0.006201, 8.041428], [0.000654, -0.004808, 16.108201], [2.829383, 2.830701, 8.041428], [2.810853, 2.838496, 16.093009], [-0.003679, -0.040126, 4.012939], [0.007325, 0.009302, 12.062142], [-0.004238, 0.080382, 20.188078], [2.794903, 2.816894, 4.045578], [2.831825, 2.833802, 12.062142], [2.888987, 2.881734, 20.136645], [2.851229, 5.585462, 2.015683], [2.871011, 5.616027, 10.05156], [2.859393, 5.606192, 18.135636], [0.000466, 2.636541, 2.194104], [0.077359, 2.760145, 10.051957], [0.041903, 2.716437, 18.022781], [2.790597, 0.050586, 6.033403], [2.792638, 0.051576, 14.072724], [5.577557, 2.907294, 6.075067], [5.58629, 2.907458, 14.072327], [5.725218, 3.106082, 21.987333], [1.154588, 1.682909, 23.616143], [1.229665, 1.618896, 31.849338], [1.236561, 1.609756, 39.897548], [3.919731, 1.11438, 24.436114], [3.977806, 1.166377, 32.574576], [3.983107, 1.161121, 40.6335], [4.081903, 1.217165, 0.136284], [1.661734, 4.493715, 23.655042], [1.69805, 4.516729, 31.814291], [1.699249, 4.508519, 39.867942], [4.466298, 4.044862, 24.43169], [4.446191, 4.06421, 32.539529], [4.449262, 4.059323, 40.597607], [4.562482, 3.935034, 0.432897], [0.553206, 0.032866, 26.095627], [0.53969, 0.023791, 34.210535], [0.555385, 0.019465, 42.255146], [2.428824, 3.044764, 26.104374], [2.433173, 3.05436, 34.210535], [2.433633, 3.041842, 42.258793], [1.239682, 1.614952, 28.495291], [1.229665, 1.618896, 36.571731], [1.244288, 1.600708, 44.632142], [3.982406, 1.165601, 27.755756], [3.977806, 1.166377, 35.846494], [3.984748, 1.149368, 43.91331], [1.7053, 4.51773, 28.50576], [1.69805, 4.516729, 36.606779], [1.719045, 4.514463, 44.641129], [4.451455, 4.067444, 27.774677], [4.446191, 4.06421, 35.881541], [4.461279, 4.048904, 43.903127], [5.18332, -0.17275, 22.05818], [5.144886, 5.655835, 30.161597], [5.136166, 5.659315, 38.242737], [5.186565, 5.586305, 46.26956], [3.243024, 2.635677, 30.16435], [3.242683, 2.628746, 38.242737], [3.268541, 2.672949, 46.262892], [0.014261, 0.033887, 24.075252], [0.013428, 0.017053, 32.194434], [0.018117, 0.011305, 40.249543], [2.824137, 2.839475, 24.080202], [2.837928, 2.841553, 32.194434], [2.840618, 2.835682, 40.250704], [2.877984, 2.838746, -0.023724], [0.021227, 0.022948, 28.1304], [0.013428, 0.017053, 36.226636], [0.029819, -0.006321, 44.26089], [2.842693, 2.838178, 28.135294], [2.837928, 2.841553, 36.226636], [2.847257, 2.839032, 44.265884], [2.908919, 5.427994, 26.123776], [2.891192, 5.442277, 34.210535], [2.902495, 5.431929, 42.26698], [5.61214, 2.734191, 26.081598], [5.613029, 2.711381, 34.210535], [5.617127, 2.69701, 42.256967], [2.796654, 0.257054, 22.098442], [2.785058, 0.239207, 30.163587], [2.784664, 0.240829, 38.242737], [2.820994, 0.261681, 46.25698], [0.065918, 2.970543, 30.164492], [0.062827, 2.971725, 38.242737], [0.077897, 2.918318, 46.325417]]}}, "run_times": ["r²SCAN relaxation of a strained layer in the DFT code, 4 runs (20 atoms): 47 to 163 s each on 16 vCPUs (AMD EPYC, Intel Xeon).", "r²SCAN bands and permittivity of a strained layer in the DFT code, 2 runs (20 atoms): 108 to 461 s each on 16 vCPUs (AMD EPYC, Intel Xeon).", "r²SCAN, HSE06, dielectric-dependent hybrid and spin–orbit levels of a strained layer in the DFT code, 2 runs (20 atoms): 172 to 215 s each on 16 vCPUs (AMD EPYC).", "r²SCAN relaxation of the superlattice (120 atoms): 473 s on 16 vCPUs (Intel Xeon)."]}